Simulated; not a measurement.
{"formula": "LaRhO3", "space_group": "Pnma", "property": "band gap under pressure", "method": {"name": "r²SCAN, from cells of slightly less and more volume with the shape and atoms relaxed, at 0 K", "program": "dft", "known_error": "In our tests of r²SCAN on nine mostly stiff crystals without moments, the gap's dE/d ln V was on average 1.0 eV from the measured one and its dE/dP 7 meV per GPa, though a soft crystal's error per GPa can be many times that."}, "caution": "The crystal's structure or ground state is in some doubt; see the notes after the results.", "values": {"gap_slope_with_pressure_meV_per_GPa": 10.6, "gap_slope_with_log_volume_eV": -2.01, "least_direct_gap_slope_with_log_volume_eV": -2.01, "hydrostatic_bulk_modulus_GPa": 191}, "structure": {"cell": {"a": 5.751, "b": 7.904, "c": 5.516}, "sites": [["La", "4c", 0.0616, 0.25, 0.4843], ["Rh", "4a", 0, 0, 0], ["O", "4c", 0.4759, 0.25, 0.5966], ["O", "8d", 0.2004, 0.5493, 0.6951]], "relaxed_in": "r²SCAN", "starting_structure": "a measured one from the Crystallography Open Database"}, "ground_state": {"method": "r²SCAN", "program": "dft", "energy_above_hull_meV_per_atom": 0, "band_gap_eV": 0.84, "magnetic_order": "none"}, "notes_on_the_results": {"notes": ["With 2% less and more volume (steps of 0.02 in ln V), and the shape and atoms relaxed, the pressure changes by +3.98 and −3.65 GPa, which is a bulk modulus of 191 GPa. Each 1% of volume changes a by 0.43%, b by 0.28% and c by 0.29%.", "The r²SCAN gap changes by +43 meV when squeezed and by −38 meV when stretched, so dE/d ln V is −2.01 eV and dE/dP is 10.6 meV per GPa.", "The gap stays direct, so the least direct gap has nearly the same slope.", "The remaining notes are on the crystal's structure and ground state.", "Learned potentials relaxed some other structures of this formula and put them higher, and DFT didn't calculate them, so one may still be lower.", "In our tests on compounds of Rh, Ir, Pd, Pt or Au with oxygen or a halogen, so narrow a gap in r²SCAN was typically 45 to 65% narrower than HSE06's, which may itself be too wide."]}, "run_times": {"this_property": ["r²SCAN relaxation in a fixed cell, 8 runs (20 atoms, 150 k-points): from 10 s (2 steps) to 20 s (4 steps) on 16 vCPUs (AMD EPYC), summing to 1.9 min.", "r²SCAN single point with band energies, 3 runs (20 atoms, 96 k-points, bands at 47 k-points): 8 to 10 s each on 16 vCPUs (AMD EPYC), summing to 27 s.", "Together these used 38 vCPU-minutes."]}}